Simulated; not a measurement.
{"formula": "LaPd5", "space_group": "Cmmm", "property": "plasma frequency and Fermi velocity", "method": {"name": "r²SCAN", "program": "The DFT code and BoltzTraP2 26.3.1", "known_error": "In our tests on 28 metals, its plasma frequencies missed the measured ones by 13% in the median and were mostly too high, most of all in the magnets Fe and FeSn, at 1.7 and 2.6 times the measured."}, "notes": ["BoltzTraP2 interpolated the bands from 840 irreducible k-points. The sums over the Fermi surface are at 300 K, without spin–orbit coupling. The plasma frequency is Drude's, unscreened. All electrons are taken to have one mean free path λ, which isn't calculated. Correlations that make electrons heavier are left out."], "caution": "The crystal's structure or ground state is in some doubt; see the notes after the results.", "values": {"plasma_frequency_eV": 3.76, "rms_fermi_velocity_1e5_m_per_s": 5.11, "resistivity_times_mean_free_path_1e-16_ohm_m2": 19.4, "lowest_plasma_frequency_eV": 3.63, "highest_plasma_frequency_eV": 3.92, "resistivity_times_mean_free_path_along_best_axis_1e-16_ohm_m2": 17.7, "resistivity_times_mean_free_path_along_worst_axis_1e-16_ohm_m2": 23.0}, "structure": {"cell": {"a": 4.202, "b": 11.949, "c": 4.147}, "sites": [["La", "2a", 0, 0, 0], ["Pd", "2c", 0.5, 0, 0.5], ["Pd", "4i", 0, 0.3272, 0], ["Pd", "4j", 0, 0.1736, 0.5]], "relaxed_in": "r²SCAN", "starting_structure": "a calculated one from the Alexandria database"}, "ground_state": {"method": "r²SCAN", "program": "dft", "energy_above_hull_meV_per_atom": 61, "magnetic_order": "none"}, "notes_on_the_results": {"notes": ["The plasma frequency is 3.92 eV along c, 3.74 along a and 3.63 along b, with a root mean square of 3.76. On their own k-mesh, these sums have 0.36 states per eV and atom at the Fermi level.", "The resistivity times λ is 17.7 × 10⁻¹⁶ Ω m² along a, 18.4 along c and 23.0 along b, with a harmonic mean of 19.4.", "The remaining notes are on the crystal's structure and ground state.", "The crystal lies 61 meV per atom above another structure of this formula, a measured one (COD 1522597) in space group P6/mmm."]}, "run_times": {"this_property": ["r²SCAN single point with band energies (6 atoms, 480 k-points, bands at 132 k-points): 15 s on 4 vCPUs (AMD EPYC).", "r²SCAN single point with band energies, 4 runs (6 atoms, 480 k-points): from 9 s (bands at 335 k-points) to 18 s (bands at 840 k-points) on 16 vCPUs (Intel Xeon), summing to 55 s.", "BoltzTraP2, band interpolation and Boltzmann transport, 3 runs (6 atoms, 5 bands): from 8 s (132 irreducible k-points) to 11 s (840 irreducible k-points) on 4 vCPUs (AMD EPYC), summing to 29 s.", "Together these used 18 vCPU-minutes."]}}